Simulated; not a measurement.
{"formula": "C24H40CoN2Si2", "space_group": "P-1", "property": "effective masses", "method": {"name": "r²SCAN+rVV10 without spin–orbit coupling or phonons, as the bare bands' conductivity masses, averaged over each edge's carriers at 300 K", "program": "The DFT code and BoltzTraP2 26.3.1"}, "notes": ["A carrier's mass is the harmonic mean over directions.", "The distance to the next band is the least at one k-point, among the states within 0.1 eV of the edge.", "A density-of-states mass is that of one band with both spins which would hold as many carriers.", "The moments are held in their order, which a real crystal may have lost at 300 K. Another order, even of nearly the same energy, can halve or double a heavy mass.", "Values are capped at 50 mₑ. A heavier mass is only rough, and the interpolation's noise can make it far too light.", "Coordinates of k are in the reciprocal axes of the conventional cell.", "The remaining notes are on the crystal's structure and ground state.", "Without a U, the gap in r²SCAN+rVV10 of a compound with moments on an open d shell can be several times too narrow.", "r²SCAN+rVV10 can choose the wrong magnetic order, or give one to a crystal that really has none."], "caution": "Some of these results are doubtful; see the notes after them.", "structure": {"cell": {"a": 7.61, "b": 9.224, "c": 10.204, "alpha": 105.52, "beta": 109.3, "gamma": 103.06}, "sites": [["N", "2i", 0.2399, 0.14, 0.475], ["H", "2i", 0.0207, 0.7632, 0.6408], ["H", "2i", 0.0665, 0.6197, 0.3343], ["H", "2i", 0.0935, 0.5881, 0.1644], ["H", "2i", 0.1232, 0.0725, 0.7863], ["H", "2i", 0.1429, 0.9738, 0.5641], ["H", "2i", 0.1719, 0.6493, 0.6087], ["H", "2i", 0.2114, 0.3144, 0.0412], ["H", "2i", 0.2176, 0.5107, 0.2947], ["H", "2i", 0.2031, 0.895, 0.4133], ["H", "2i", 0.2414, 0.2629, 0.6778], ["H", "2i", 0.281, 0.8466, 0.7403], ["H", "2i", 0.2871, 0.3831, 0.5743], ["H", "2i", 0.3692, 0.5873, 0.0277], ["H", "2i", 0.3934, 1.0028, 0.1148], ["H", "2i", 0.3958, 0.0174, 0.5921], ["H", "2i", 0.408, 0.5482, 0.8623], ["H", "2i", 0.4337, 0.2904, 0.2645], ["H", "2i", 0.4773, 0.3202, 0.6726], ["H", "2i", 0.497, 0.7468, -0.0077], ["H", "2i", 0.5113, 0.3839, 0.4687], ["Co", "1a", 0, 0, 0], ["Si", "2i", 0.1339, 0.6593, 0.8424], ["C", "2i", 0.0234, 0.09, 0.8388], ["C", "2i", 0.07, 0.2183, 0.9751], ["C", "2i", 0.0803, 0.533, 0.2447], ["C", "2i", 0.0984, 0.8019, 0.9912], ["C", "2i", 0.153, 0.7368, 0.6946], ["C", "2i", 0.1778, 0.0099, 0.2177], ["C", "2i", 0.2462, 0.9497, 0.1068], ["C", "2i", 0.2459, 0.9992, 0.5132], ["C", "2i", 0.2886, 0.1515, 0.3565], ["C", "2i", 0.3165, 0.2843, 0.6065], ["C", "2i", 0.3737, 0.6324, 0.9398], ["C", "2i", 0.4184, 0.2838, 0.3645]], "relaxed_in": "r²SCAN+rVV10", "starting_structure": "a measured one from the Crystallography Open Database"}, "values": {"electron_mass_mₑ": "over 50", "electron_masses_by_direction_mₑ": {"at 12° from [101]": 31, "at 17° from [1−1−1]": "over 50", "at 17° from the normal to the ac plane": "over 50"}, "electron_density_of_states_mass_mₑ": 9.4, "effective_density_of_conduction_states_at_300_K_per_cm3": 7.3e+20, "conduction_bottom_at": "zone-boundary point k = (0.5, −0.5, 0)", "distance_to_the_next_conduction_band_of_its_spin_eV": 1.52, "distance_to_the_conduction_bottom_of_the_other_spin_eV": 0.54, "hole_mass_mₑ": 41, "hole_masses_by_direction_mₑ": {"at 12° from [101]": 19, "at 7° from [10−1]": "over 50", "at 4° from the normal to the ac plane": "over 50"}, "hole_density_of_states_mass_mₑ": 8.7, "effective_density_of_valence_states_at_300_K_per_cm3": 6.5e+20, "valence_top_at": "zone-boundary point k = (0, 0, 0.5)", "distance_to_the_next_valence_band_of_its_spin_eV": 1.34, "distance_to_the_valence_top_of_the_other_spin_eV": 1.21}, "ground_state": {"method": "r²SCAN+rVV10", "program": "dft", "energy_above_hull_meV_per_atom": 182, "magnetic_order": "ferromagnetic", "kind_of_order_is_decided_in_this_method": false}, "notes_on_the_results": {"notes": ["Electrons, whose edge lies at the zone-boundary point k = (0.5, −0.5, 0): 31.1 mₑ at 12° from [101], 110 at 17° from [1−1−1] and 150 at 17° from the normal to the ac plane, with a harmonic mean of 62. Their density-of-states mass, that of one band with both spins which would hold as many carriers as all their valleys do, is 9.45 mₑ. At the edge's own wavevector, the next band of its spin lies 1.58 eV higher. Among the states within 0.1 eV of the edge, that vertical distance falls to about 1.52 eV. The other spin's edge lies about 0.54 eV higher.", "Holes, whose edge lies at the zone-boundary point k = (0, 0, 0.5): 18.9 mₑ at 12° from [101], 71 at 7° from [10−1] and 160 at 4° from the normal to the ac plane, with a harmonic mean of 40.9. Their density-of-states mass, that of one band with both spins which would hold as many carriers as all their valleys do, is 8.74 mₑ. At the edge's own wavevector, the next band of its spin lies 1.56 eV lower. Among the states within 0.1 eV of the edge, that vertical distance falls to about 1.34 eV. The other spin's edge lies about 1.21 eV lower.", "The gap of these bands, 0.87 eV, is well under HSE06's, 2.30, but HSE06 can overstate the gaps of such compounds, so either may be the nearer.", "The remaining notes are on the crystal's structure and ground state.", "Its volume ends 6% smaller than in the measured structure from which it began. The calculation leaves out thermal and zero-point expansion.", "The magnetic order is undecided, since the lowest states are too close to rank with confidence. The spins lie 7.6 Å or more apart and hardly couple, so they would be paramagnetic at all but the lowest temperatures."], "on_the_method": {"known_error": "We have no test on magnets or on crystals of molecules or on bands as narrow as its electrons' and holes', whose masses depend strongly on the functional, and whose real carriers often hop as small polarons."}}, "run_times": {"this_property": ["r²SCAN+rVV10 single point with band energies, 4 runs (69 atoms, 96 k-points, spin-polarised): from 36 s (bands at 40 k-points) to 6.0 min (bands at 320 k-points) on 16 vCPUs, summing to 14 min.", "BoltzTraP2, band interpolation and Boltzmann transport (69 atoms, 2 bands, 50 irreducible k-points): 2 s on 4 vCPUs (AMD EPYC).", "Together these used 3.7 vCPU-hours."]}}